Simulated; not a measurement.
{"formula": "Bi2Se3", "space_group": "R-3c", "property": "spin–orbit splittings at the band edges", "method": {"name": "r²SCAN with spin–orbit coupling", "program": "dft", "known_error": "In our tests on 11 semiconductors with no atom heavier than tellurium, r²SCAN's split-off energies were typically 5% under the measured ones (in Carrier and Wei, arXiv:cond-mat/0403409), while its gaps are usually too narrow, and its spin splittings have had only one test against measurement (Sakano et al., arXiv:1205.3005)."}, "notes": ["The bands, and so the gap, were made self-consistent with spin–orbit coupling, with no atom moved.", "The crystal has an inversion, which with time reversal keeps every level twofold, so no band's spins are split.", "Coordinates of k are in the reciprocal axes of the conventional cell.", "The remaining notes are on the crystal's structure and ground state.", "The ground state's two gaps alone don't show whether spin–orbit coupling has inverted the bands.", "Without spin–orbit coupling, the gap in r²SCAN+rVV10 of a compound of Pb, Bi or Po can be far wider than the real one, as it is in PbTe and Bi₂Te₃.", "With spin–orbit coupling a gap in r²SCAN+rVV10 is usually too narrow, unless the bands are inverted, so it needn't be nearer the real one than the gap without."], "caution": "Some of these results are doubtful; see the notes after them.", "structure": {"cell": {"a": 7.387, "c": 19.641}, "sites": [["Bi", "12c", 0, 0, 0.1515], ["Se", "18e", 0.2985, 0, 0.25]], "relaxed_in": "r²SCAN+rVV10", "starting_structure": "a calculated one from the Alexandria database"}, "values": {"r²SCAN_gap_without_the_coupling_eV": 0.86, "r²SCAN_gap_with_the_coupling_eV": 0.36, "valence_top_at": "near k = (0, 0, 0.56)", "conduction_bottom_at": "near k = (0, 0.12, 0.38)", "valence_spin_splitting_meV": 0, "valence_spin_splitting_coefficient_α_eV_Å": 0, "conduction_spin_splitting_meV": 0, "conduction_spin_splitting_coefficient_α_eV_Å": 0}, "measured": ["Measured on Bi2Se3 (trigonal layered, R-3m): band gap 0.2 eV (optical measurement).", "Measured on Bi2Se3 (phase not stated): band gap 0.3 eV (approximate value).", "Measured on Bi2Se3 (rhombohedral, R-3m): band gap 0.3 eV (single crystal)."], "ground_state": {"method": "r²SCAN+rVV10", "program": "dft", "energy_above_hull_meV_per_atom": 76, "magnetic_order": "none"}, "notes_on_the_results": {"notes": ["In so narrow a gap the coupling may have inverted the bands, which this calculation doesn't check.", "Without the coupling, neither edge is a threefold level that lies clear of the other bands, so no split-off energy is given.", "The remaining notes are on the crystal's structure and ground state.", "The crystal lies 76 meV per atom above another structure of this formula, a measured one (COD 9011965) in space group R-3m."]}, "run_times": {"this_property": ["r²SCAN single point, 2 runs (10 atoms): 5 s (3×3×3 k-mesh) and 9 s (5×5×5 k-mesh) on 4 vCPUs (AMD EPYC).", "r²SCAN single point with band energies, 2 runs (10 atoms, 108 k-points): 8 s (bands at 62 k-points) and 9 s (bands at 63 k-points) on 16 vCPUs (AMD EPYC).", "r²SCAN single point with band energies, 2 runs (10 atoms, 108 k-points): 16 s (bands at 31 k-points) and 23 s (bands at 55 k-points) on 4 vCPUs (AMD EPYC).", "r²SCAN+SOC single point with band energies (10 atoms, 4×4×4 k-mesh, with a search for the band edges over many further k-points): 11 s on 16 vCPUs (AMD EPYC).", "Together these used 11 vCPU-minutes."]}}